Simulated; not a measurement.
{"title": "H₂O(g) → OH* + H*, at two bonded surface atoms (bare In and bare Sb) on InSb(110)", "sort": "dissociative adsorption", "process": "epitaxy on InSb from the vapour, or its doping, pretreatment or contamination", "equation": "H₂O(g) → OH* + H*", "surface": "InSb(110): unreconstructed, and the face of cleavage rather than the usual one of growth. It is clean. The site is two bonded surface atoms (In and Sb), which are bare. In the equation, * marks a group on the surface.", "molecules": ["water"], "series": [{"series": "dissociative adsorption, as the crystal changes (reaction: H₂O(g) → OH* + H*; face: (110); cover of the other sites: none; site: two bonded surface atoms)", "what_changes": "the crystal", "here": "InSb, at two bonded surface atoms (bare In and bare Sb)"}, {"series": "dissociative adsorption, as the reaction changes (crystal: InSb; face: (110); cover of the other sites: none; at two bonded surface atoms (bare In and bare Sb))", "what_changes": "the reaction", "here": "H₂O(g) → OH* + H*"}], "method": {"slab": "The slab has 5 atomic layers, and was built at the bulk's r²SCAN+rVV10 lattice constants. Its lowest layer is held, as is the underside's ending of H. The top's reconstruction and cover were chosen, and weren't tested against others. For this record DFT relaxed all but the 24 held atoms of the slab's 72 (In₃₀Sb₃₀H₁₂), in a periodic cell of 13.83 by 13.04 Å at 90° (1.80 nm²) that is 25 Å high.", "dft": "Plane-wave PAW DFT in our DFT code, with a cutoff of 540 eV (around which the plane waves fade out), a 2×2 mesh of k-points shifted from Γ by 0.5 and 0.5 of a step, Gaussian smearing of 0.02 eV and a dipole correction. Each gas is one molecule in a box, at the same cutoff. Structures were converged on r²SCAN+rVV10's own forces, to 0.03 eV/Å unless a doubt says otherwise, by our optimiser, in which a learned potential only chooses the next point. Each energy is then a single point with a search for lower electronic states, magnetic ones included. The values in HSE06-D3(BJ), rev-vdW-DF2, RPBE and ωB97M-V are such single points on r²SCAN+rVV10's structures, and not those methods' own minima or saddles. RPBE has no dispersion term, so can put a state that dispersion binds, as it does a large adsorbed molecule, far too high.", "search": "Paths were searched with the potential PET-MAD (PET-MAD-S 1.6, learned from r²SCAN without spin), with D3(BJ) added. From 2 choices of reacting atoms it relaxed 103 poses with the bonds half made, tried to climb from 16 of them to saddles, and drove the bonds from 10 other starts, and found 15 paths, repeats included. The choices were of these sorts: OH goes to the In atom and H to the Sb atom; OH goes to the Sb atom and H to the In atom. 2 of the lowest paths were then tried in DFT. The record gives one that runs downhill from the gas if there is one, and otherwise the lowest, preferring those without side reactions. Each saddle has a negative curvature in DFT, and was followed down on both sides. A lower path, or another reaction altogether, may exist. Any barrier between the gas and the path's start wasn't searched for in DFT. For the product, DFT also began from a like step's form, with this step's elements put in and relaxed on a learned potential.", "zero_point_terms": "They are harmonic, from the vibrations of 9 atoms at and around the reacting bonds, with all the others held. Each is for r²SCAN+rVV10's own states, and needn't suit a method whose value is between others.", "warnings": "The optimiser's points go through the program's interface for dynamics, which can warn of a trajectory's energy whenever the search jumps to an unrelated structure. A real change of electronic state at a given structure shows against its single point, and is then listed as a doubt."}, "known_errors": ["This sort of step missed our check against measurements. Against 3 measured activation energies of hydrides' and HCl's sticking on Si(001) and Ge(001), with zero-point terms added and the lowest of our mechanisms for each, r²SCAN+rVV10 was off by 0.33 eV on average (98% of their mean size), and too low in each. On the same structures the error was 0.26 eV (77%) in HSE06-D3(BJ), 0.21 eV (62%) in rev-vdW-DF2, 0.19 eV (57%) in RPBE. An apparent activation energy of sticking is only a rough measure of the saddle's energy from the gas.", "In 94 random steps of this kind, a second search with two to four times the tries found a path more than 0.1 eV lower, or one with no barrier, in 6, where barriers averaged 1.0 eV. Six slower ones hadn't ended, and neither search can find a mechanism that wasn't among its routes.", "On our structures, mostly of non-metals, VASP's single points repeated 133 of r²SCAN+rVV10's barriers to 0.008 eV on average (1% of their mean size), and 159 reaction energies to 0.012 eV (1%). A finer k-mesh moved such values by under 0.01 eV on average (under 1%), and by 0.17 eV at most.", "Energies are electronic ones, extrapolated to no smearing, with no zero-point, thermal or entropy terms and no spin–orbit coupling. They hold for this slab and coverage, and the slab's size wasn't varied for this case."], "reacting_bonds": {"site_and_mechanism": "OH goes to the In atom and H to the Sb atom", "bonds_to_form": ["O73–In8", "H74–Sb4"], "bonds_to_break": ["O73–H74"]}, "outcome": "One saddle was found on the path.", "values": [{"quantity": "barrier", "definition": "The energy of the saddle less that of the adsorbed complex. The path itself starts 0.07 eV above the latter, and no barrier between those two was calculated.", "eV": {"r²SCAN+rVV10": 1.64, "HSE06-D3(BJ)": 1.77, "rev-vdW-DF2": 1.52, "RPBE": 1.52, "ωB97M-V": 1.82}, "agreement": "The slab's 4 methods with dispersion span 0.30 eV, or 18% of r²SCAN+rVV10's value.", "zero_point_term_to_add_eV": {"r²SCAN+rVV10": -0.19}}, {"quantity": "saddle's energy from the gas", "definition": "The energy of the saddle less that of the reactants apart. It's negative where the saddle lies below the gas's level.", "eV": {"r²SCAN+rVV10": 0.88, "HSE06-D3(BJ)": 1.07, "rev-vdW-DF2": 0.9, "RPBE": 1.2, "ωB97M-V": 1.09}, "agreement": "The slab's 4 methods with dispersion agree on the sign, and span 0.21 eV, or 24% of r²SCAN+rVV10's value. RPBE, without dispersion, has the same sign as r²SCAN+rVV10.", "zero_point_term_to_add_eV": {"r²SCAN+rVV10": -0.11}}, {"quantity": "reverse barrier", "definition": "The energy of the saddle less that of the path's end.", "eV": {"r²SCAN+rVV10": 0.5, "HSE06-D3(BJ)": 0.56, "rev-vdW-DF2": 0.46, "RPBE": 0.46, "ωB97M-V": 0.7}, "agreement": "The slab's 4 methods with dispersion span 0.24 eV, or 48% of r²SCAN+rVV10's value.", "zero_point_term_to_add_eV": {"r²SCAN+rVV10": -0.04}}, {"quantity": "adsorption energy", "definition": "The energy of the adsorbed complex less that of the reactants apart. It's negative where the gas binds, before it reacts. Only places near the reacting sites were searched.", "eV": {"r²SCAN+rVV10": -0.76, "HSE06-D3(BJ)": -0.7, "rev-vdW-DF2": -0.62, "RPBE": -0.33, "ωB97M-V": -0.73}, "agreement": "The slab's 4 methods with dispersion agree on the sign, and span 0.14 eV, or 18% of r²SCAN+rVV10's value. RPBE, without dispersion, has the same sign as r²SCAN+rVV10.", "zero_point_term_to_add_eV": {"r²SCAN+rVV10": 0.08}}, {"quantity": "reaction energy", "definition": "The energy of the path's end less that of the reactants apart. It's negative where the step releases energy. The product is the minimum in which this path ends, and may not be the lowest.", "eV": {"r²SCAN+rVV10": 0.38, "HSE06-D3(BJ)": 0.51, "rev-vdW-DF2": 0.44, "RPBE": 0.74, "ωB97M-V": 0.39}, "agreement": "The slab's 4 methods with dispersion agree on the sign, and span 0.13 eV, or 34% of r²SCAN+rVV10's value. RPBE, without dispersion, has the same sign as r²SCAN+rVV10.", "zero_point_term_to_add_eV": {"r²SCAN+rVV10": -0.07}}, {"quantity": "reaction energy to the lowest product found", "definition": "The same equation's energy, to the lowest product found, which DFT relaxed from a form that this or a like step had reached. This case's series take this value. Its route or site, before it relaxed: OH goes to the In atom and H to the Sb atom. In it Sb4 is bonded to H74, In7, In16 and In8; In8 is bonded to O73, Sb5, Sb20 and Sb4; O73 is bonded to H75 and In8; H74 is bonded to Sb4.", "eV": {"r²SCAN+rVV10": 0.11, "HSE06-D3(BJ)": 0.2, "rev-vdW-DF2": 0.21, "RPBE": 0.48, "ωB97M-V": 0.11}, "agreement": "The slab's 4 methods with dispersion agree on the sign, and span 0.10 eV, or 91% of r²SCAN+rVV10's value. RPBE, without dispersion, has the same sign as r²SCAN+rVV10."}], "rate_constants": {"about": "log₁₀ of rates in s⁻¹ over one saddle at one site, by harmonic transition-state theory. Each takes its method's energies, and r²SCAN+rVV10's quantum vibrations of the atoms that the zero-point terms cover, with those under 50 cm⁻¹ raised to that. The spread is that of the methods with dispersion. It isn't the whole error, since tunnelling, other paths, anharmonic motion and the other atoms' entropy are left out. None is given where a barrier is too low for the theory, or from a molecule that the method binds by under 3kT. They haven't been checked against measurements, and aren't rates of growth or etching.", "tables": [{"of": "From the gas over the saddle. It's for a free site and an ideal gas at 1 Torr, and holds while adsorbed molecules mostly desorb again. None is given where they would mostly fill the site.", "rates": [{"celsius": 300, "log10_per_second": {"r²SCAN+rVV10": -4.1, "HSE06-D3(BJ)": -5.7, "rev-vdW-DF2": -4.2, "RPBE": -6.8, "ωB97M-V": -5.8}, "spread_in_decades": 1.7}, {"celsius": 400, "log10_per_second": {"r²SCAN+rVV10": -3.0, "HSE06-D3(BJ)": -4.4, "rev-vdW-DF2": -3.1, "RPBE": -5.4, "ωB97M-V": -4.5}, "spread_in_decades": 1.5}, {"celsius": 500, "log10_per_second": {"r²SCAN+rVV10": -2.2, "HSE06-D3(BJ)": -3.4, "rev-vdW-DF2": -2.3, "RPBE": -4.3, "ωB97M-V": -3.5}, "spread_in_decades": 1.3}]}, {"of": "From the adsorbed complex over the saddle. The molecule can desorb instead, so this doesn't rank gases by how readily they react.", "rates": [{"celsius": 300, "log10_per_second": {"r²SCAN+rVV10": -0.2, "HSE06-D3(BJ)": -1.3, "rev-vdW-DF2": 0.9, "RPBE": 0.8, "ωB97M-V": -1.8}, "spread_in_decades": 2.7}, {"celsius": 400, "log10_per_second": {"r²SCAN+rVV10": 1.7, "HSE06-D3(BJ)": 0.8, "rev-vdW-DF2": 2.6, "RPBE": 2.6, "ωB97M-V": 0.4}, "spread_in_decades": 2.2}, {"celsius": 500, "log10_per_second": {"r²SCAN+rVV10": 3.2, "HSE06-D3(BJ)": 2.3, "rev-vdW-DF2": 4.0, "RPBE": 3.9, "ωB97M-V": 2.0}, "spread_in_decades": 2.0}]}, {"of": "Backwards from the path's end over the saddle.", "rates": [{"celsius": 300, "log10_per_second": {"r²SCAN+rVV10": 8.2, "HSE06-D3(BJ)": 7.7, "rev-vdW-DF2": 8.6, "RPBE": 8.6, "ωB97M-V": 6.5}, "spread_in_decades": 2.1}, {"celsius": 400, "log10_per_second": {"r²SCAN+rVV10": 8.8, "HSE06-D3(BJ)": 8.4, "rev-vdW-DF2": 9.1, "RPBE": 9.1, "ωB97M-V": 7.4}, "spread_in_decades": 1.7}, {"celsius": 500, "log10_per_second": {"r²SCAN+rVV10": 9.3, "HSE06-D3(BJ)": 8.9, "rev-vdW-DF2": 9.6, "RPBE": 9.5, "ωB97M-V": 8.0}, "spread_in_decades": 1.6}]}]}, "states": {"about": "All of these are r²SCAN+rVV10's, unless a key names another method. An atom's number is its place in the cell, and a bonded neighbour is any atom within about 1.3 times the sum of the covalent radii, which at a saddle can be a mere contact. Energies count from the surface before the step, with any arriving gas far away. An imaginary wavenumber is from DFT's curvature along a direction that the optimiser's model gave, so its size is a lower limit. Stiff vibrations are the harmonic ones above 1300 cm⁻¹, of the atoms around the reacting bonds alone. A slab's gap and edges are those of the whole thin slab at its k-points, surface states and underside included, so they aren't the material's own. Those points omit Γ, so they can overstate even the slab's gap, and serve only to compare states. Where a molecule has no bound empty level, its LUMO is a state of its box. The dipole is the whole cell's, and is positive where its positive end is on top.", "in_order": [{"state": "the surface before the step", "is": "a minimum", "bonded_neighbours_Å": {"Sb4": "In7 2.81, In8 2.81, In16 2.84", "In8": "Sb20 2.80, Sb5 2.81, Sb4 2.81"}, "bader_charges_e": {"Sb4": -0.42, "In8": 0.47}, "gap_eV": {"r²SCAN+rVV10": 1.45, "HSE06-D3(BJ)": 1.76}, "band_edges_from_the_vacuum_eV": {"r²SCAN+rVV10": {"highest_filled": -5.04, "lowest_empty": -3.59}, "HSE06-D3(BJ)": {"highest_filled": -5.16, "lowest_empty": -3.4}}, "dipole_e_Å": 0.25}, {"state": "the arriving gas", "is": "a molecule of H₂O", "lengths_Å": {"O73–H74": 0.96}, "stiff_vibrations_per_cm": [1642, 3812, 3915], "bonded_neighbours_Å": {"O73": "H74 0.96, H75 0.96", "H74": "O73 0.96"}, "bader_charges_e": {"O73": -1.14, "H74": 0.57}, "homo_lumo_gap_eV": {"r²SCAN+rVV10": 7.22, "HSE06-D3(BJ)": 7.97}}, {"state": "the adsorbed complex", "is": "a minimum off the path, the lowest that was found with the gas whole, which may lie at another site", "energy_eV": -0.76, "lengths_Å": {"O73–H74": 0.97, "O73–In8": 2.41, "H74–In8": 2.92}, "stiff_vibrations_per_cm": [1627, 3618, 3687], "bonded_neighbours_Å": {"In8": "O73 2.41, Sb20 2.80, Sb5 2.83, Sb4 2.83", "O73": "H74 0.97, H75 0.97, In8 2.41", "H74": "O73 0.97"}, "bader_charges_e": {"In8": 0.64, "O73": -1.2, "H74": 0.59, "sum over the atoms from the gas": -0.01}, "gap_eV": {"r²SCAN+rVV10": 1.48, "HSE06-D3(BJ)": 1.79}, "dipole_e_Å": 0.3}, {"state": "the path's start", "is": "a minimum", "energy_eV": -0.68, "lengths_Å": {"O73–In8": 2.42, "H74–Sb4": 3.56, "O73–H74": 0.97}}, {"state": "the saddle", "is": "a saddle", "energy_eV": 0.88, "lengths_Å": {"O73–In8": 2.09, "H74–Sb4": 1.85, "O73–H74": 1.56}, "angles_deg": {"H74–O73–In8": 75, "O73–H74–Sb4": 166}, "imaginary_wavenumber_per_cm": 617, "stiff_vibrations_per_cm": [3738], "bonded_neighbours_Å": {"Sb4": "H74 1.85, In7 2.80, In16 2.84, In8 3.52", "In8": "O73 2.09, Sb5 2.76, Sb20 2.77, Sb4 3.52", "O73": "H75 0.97, In8 2.09", "H74": "Sb4 1.85"}, "bader_charges_e": {"Sb4": -0.23, "In8": 0.85, "O73": -1.16, "H74": -0.03, "sum over the atoms from the gas": -0.64}, "gap_eV": {"r²SCAN+rVV10": 1.5, "HSE06-D3(BJ)": 1.82}, "dipole_e_Å": 0.07, "other_bonds_since_the_reactants": "Sb4–In8 parted"}, {"state": "the path's end", "is": "a minimum", "energy_eV": 0.38, "lengths_Å": {"O73–In8": 2.01, "H74–Sb4": 1.75, "O73–H74": 3.18}, "stiff_vibrations_per_cm": [1749, 3786], "bonded_neighbours_Å": {"Sb4": "H74 1.75, In7 2.81, In16 2.85", "In8": "O73 2.01, Sb5 2.77, Sb20 2.79", "O73": "H75 0.96, In8 2.01", "H74": "Sb4 1.75"}, "bader_charges_e": {"Sb4": 0.04, "In8": 0.94, "O73": -1.19, "H74": -0.37, "sum over the atoms from the gas": -1.02}, "gap_eV": {"r²SCAN+rVV10": 1.5, "HSE06-D3(BJ)": 1.81}, "dipole_e_Å": 0.01, "other_bonds_since_the_reactants": "Sb4–In8 parted"}]}, "structures": {"about": "Positions in Å of the reacting groups and the atoms that hold them, with the vacuum along +z. The slab is periodic in its plane, so two bonded atoms may be printed a cell apart. The minima and saddles are r²SCAN+rVV10's.", "the path's start": "Sb4 2.30 4.56 16.92; Sb5 6.88 4.59 16.96; In7 -0.01 5.92 16.10; In8 4.58 6.08 16.25; In16 2.30 3.20 14.44; Sb20 4.62 8.05 14.26; O73 4.30 7.70 18.02; H74 3.51 7.49 18.54; H75 4.14 8.60 17.68", "the saddle": "Sb4 2.14 4.43 17.05; Sb5 6.90 4.48 16.96; In7 -0.11 5.83 16.16; In8 4.99 6.36 16.30; In16 2.37 3.31 14.45; Sb20 4.60 8.09 14.18; O73 3.95 7.15 17.93; H74 3.02 6.03 17.38; H75 3.54 8.01 17.74", "the path's end": "Sb4 2.27 4.63 16.83; Sb5 6.92 4.54 16.98; In7 -0.12 5.89 16.09; In8 5.18 6.65 16.53; In16 2.26 3.16 14.39; Sb20 4.65 8.11 14.21; O73 4.61 7.61 18.20; H74 3.14 5.88 15.98; H75 4.10 8.40 18.02"}, "run_times": ["relaxations with the learned potential PET-MAD and D3(BJ) (72 atoms): 26 s on 8 vCPUs (AMD EPYC).", "search for the step's paths with the learned potential PET-MAD and D3(BJ) (75 atoms): 2,634 s on 16 vCPUs (Intel Xeon).", "r²SCAN+rVV10 relaxation in our DFT code, with the learned potential PET-MAD choosing the steps, 4 runs (72 to 75 atoms): 57 to 244 s each on 16 vCPUs (AMD EPYC, AMD EPYC 9755, Intel Xeon).", "r²SCAN+rVV10 single point in our DFT code, with a search for lower electronic states, 7 runs (72 to 75 atoms): 139 to 743 s each on 16 vCPUs (AMD EPYC, AMD EPYC 9755, Intel Xeon).", "r²SCAN+rVV10 relaxation of a molecule in our DFT code, with the learned potential PET-MAD choosing the steps (3 atoms): 17 s on 8 vCPUs (AMD EPYC).", "r²SCAN+rVV10 single point of a molecule in our DFT code, with a search for lower electronic states (3 atoms): 13 s on 8 vCPUs (AMD EPYC).", "r²SCAN+rVV10 search for saddles and their ends in our DFT code, with the learned potential PET-MAD choosing the steps (75 atoms): 925 s on 16 vCPUs (AMD EPYC).", "rev-vdW-DF2 single point in our DFT code, with a search for lower electronic states, 2 runs (72 to 75 atoms): 136 to 259 s each on 16 vCPUs (AMD EPYC 9755, Intel Xeon).", "RPBE single point in our DFT code, with a search for lower electronic states, 2 runs (72 to 75 atoms): 191 to 263 s each on 16 vCPUs (AMD EPYC 9755, Intel Xeon).", "HSE06-D3(BJ) single point in our DFT code, with a search for lower electronic states, 2 runs (72 to 75 atoms): 29 to 37 s each on one H100.", "ωB97M-V single point in our DFT code, with a search for lower electronic states, 2 runs (72 to 75 atoms): 89 to 97 s each on one H100.", "rev-vdW-DF2 single point of a molecule in our DFT code, with a search for lower electronic states (3 atoms): 9 s on 8 vCPUs (AMD EPYC).", "RPBE single point of a molecule in our DFT code, with a search for lower electronic states (3 atoms): 5 s on 8 vCPUs (AMD EPYC).", "HSE06-D3(BJ) single point of a molecule in our DFT code, with a search for lower electronic states (3 atoms): 10 s on 8 vCPUs (AMD EPYC).", "ωB97M-V single point of a molecule in our DFT code, with a search for lower electronic states (3 atoms): 30 s on 8 vCPUs (AMD EPYC).", "rev-vdW-DF2 single points on 3 structures in our DFT code, with a search for lower electronic states (75 atoms): 724 s on 16 vCPUs (AMD EPYC).", "RPBE single points on 3 structures in our DFT code, with a search for lower electronic states (75 atoms): 252 s on 16 vCPUs (AMD EPYC).", "HSE06-D3(BJ) single points on 3 structures in our DFT code, with a search for lower electronic states (75 atoms): 85 s on one H100.", "ωB97M-V single points on 3 structures in our DFT code, with a search for lower electronic states (75 atoms): 272 s on one H100.", "r²SCAN+rVV10 force constants by finite differences in our DFT code, 4 runs (72 to 75 atoms): 1,039 to 2,620 s each on 16 vCPUs (AMD EPYC, Intel Xeon).", "r²SCAN+rVV10 force constants by finite differences in our DFT code (3 atoms): 33 s on 8 vCPUs (AMD EPYC)."]}